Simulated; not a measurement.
{"formula": "NiSnO3", "space_group": "R-3", "property": "electronic permittivity and Born charges", "method": {"name": "HSE06 perturbation theory, with the ions held, on the structure from r²SCAN+U (U = 2.4 eV on Ni), in its magnetic order", "program": "dft", "known_error": "In our tests of HSE06 on 15 magnetic insulators, beside four in which it gave no value or didn't finish, the electronic permittivity was typically 6% from the measured one, and no crystal's mean error was much over 10%, except in two compounds of Eu, whose values were 20 and 51% too high."}, "notes": ["The indices and the reflectance, at normal incidence, hold well below the gap and above the vibrations, and the polarisability is by Clausius and Mossotti's relation. A single permittivity is a mean over directions, and the single index and the reflectance follow from the mean electronic permittivity. The principal indices are listed lowest first, and the birefringence is their spread.", "Tensors have x along a and y in the plane of a and b, and a Born tensor is that of the atom at its site's listed position, with a row for each direction of the field.", "The structure's stability wasn't tested in HSE06.", "The values leave out spin–orbit coupling.", "The remaining notes are on the crystal's structure and ground state.", "In our tests on oxides of divalent Mn or Ni, the gap in r²SCAN with a U was mostly too narrow, by up to 1.8 eV.", "r²SCAN+U can choose the wrong magnetic order, or give one to a crystal that really has none."], "caution": "The crystal's structure or ground state is in some doubt; see the notes after the results.", "values": {"electronic_permittivity": 4.2, "refractive_index": 2.05, "principal_refractive_indices": [2.026, 2.061, 2.061], "birefringence": 0.035, "reflectance_below_the_gap": 0.118, "electronic_polarisability_Å3_per_formula_unit": 6.88, "electronic_permittivity_tensor": [[4.25, 0, 0], [0, 4.25, 0], [0, 0, 4.1]], "born_charges_e": [{"site": "Ni", "mean": 2.22, "tensor": [[2.17, 0.06, 0], [-0.06, 2.17, 0], [0, 0, 2.32]]}, {"site": "Sn", "mean": 4.07, "tensor": [[4.19, -0.06, 0], [0.06, 4.19, 0], [0, 0, 3.82]]}, {"site": "O", "mean": -2.1, "tensor": [[-1.91, 0.07, -0.35], [0.08, -2.33, -0.14], [-0.45, -0.27, -2.05]]}]}, "structure": {"cell": {"a": 5.257, "c": 13.988}, "sites": [["Ni", "6c", 0, 0, 0.147], ["Sn", "6c", 0, 0, 0.3536], ["O", "18f", 0.0026, 0.3015, 0.251]], "relaxed_in": "r²SCAN+U (U = 2.4 eV on Ni)", "starting_structure": "a calculated one from the Materials Project"}, "ground_state": {"method": "r²SCAN+U", "program": "dft", "energy_above_hull_meV_per_atom": 52, "magnetic_order": "antiferromagnetic"}, "notes_on_the_results": {"notes": ["The remaining notes are on the crystal's structure and ground state.", "Another structure of this formula, one built by analogy with a form of PbNiO₃, in space group R3c, lies 30 meV per atom below the crystal."]}, "run_times": {"this_property": ["HSE06 single point (20 atoms, 25 k-points, spin-polarised): 27 s on 16 vCPUs (AMD EPYC).", "HSE06 DFPT permittivity and Born charges with their ground state (20 atoms, 25 k-points, further k-points of its own for the field's response, spin-polarised): 2.5 min on 32 vCPUs (AMD EPYC).", "Together these used 88 vCPU-minutes."]}}